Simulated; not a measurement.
{"formula": "KCoF3", "space_group": "Pm-3m", "property": "band gap", "method": {"name": "HSE06, without phonons or spin–orbit coupling", "program": "dft", "known_error": "In our tests on 44 magnetic insulators of 3d metals, HSE06 missed the measured gap, mostly an edge of absorption, by 0.7 eV on average, and was usually too wide."}, "notes": ["Those differ slightly, which adds to the error of any difference between the runs, and can by itself fail a check.", "Whether the gap is direct is judged in the zone of the magnetic cell, which is twice as large as the crystal's primitive cell and folds its bands.", "Excitations within a partly filled d shell can absorb light far below this gap.", "The remaining notes are on the crystal's structure and ground state.", "r²SCAN+U can choose the wrong magnetic order, or give one to a crystal that really has none."], "caution": "Some of these results are doubtful; see the notes after them.", "values": {"band_gap_eV": 5.07, "gap_type": "indirect", "least_direct_gap_eV": 5.11, "sizes_of_the_largest_moments_within_atomic_spheres_μB": {"Co": 2.64}}, "measured": ["Measured: ordered moment 3.33 μB (powder, for Co, neutron diffraction).", "Measured: ordered moment 3.3 μB (perovskite, for Co)."], "structure": {"cell": {"a": 4.064}, "sites": [["K", "1a", 0, 0, 0], ["Co", "1b", 0.5, 0.5, 0.5], ["F", "3c", 0, 0.5, 0.5]], "relaxed_in": "r²SCAN+U (U = 2.3 eV on Co)", "starting_structure": "a measured one from the Crystallography Open Database"}, "ground_state": {"method": "r²SCAN+U", "program": "dft", "energy_above_hull_meV_per_atom": 0, "band_gap_eV": 3.88, "magnetic_order": "antiferromagnetic"}, "notes_on_the_results": {"notes": ["HSE06's state is the lower of two that were found with the d or f orbitals filled differently, by 258 meV per atom."]}, "run_times": {"this_property": ["HSE06 single point with band energies, 2 runs (10 atoms, 50 k-points, bands at 3 k-points, spin-polarised): 1.9 to 4.0 min each on 16 vCPUs (AMD EPYC).", "PBEsol+U single point (10 atoms, 16 k-points, spin-polarised): 5 s on 4 vCPUs (Intel Xeon).", "PBEsol+U search for the lowest filling of the orbitals (10 atoms, 16 k-points, spin-polarised, light settings): 24 s on 4 vCPUs (AMD EPYC).", "PBEsol+U single point, 3 runs (10 atoms, 16 k-points, spin-polarised): 4 to 6 s each on 4 vCPUs (AMD EPYC), summing to 14 s.", "Together these used 98 vCPU-minutes."]}}